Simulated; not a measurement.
{"formula": "SnAs2O4", "space_group": "P2_1/c", "property": "refractive index and optical absorption", "method": {"name": "r²SCAN by independent particles, moved to HSE06's gap, without excitons, local fields, phonons or spin–orbit coupling", "program": "dft", "known_error": "In our tests on 54 crystals with direct gaps over 1.2 eV, it missed the refractive index measured below the gap by 3% on average, while Abbe numbers were about a quarter too high, and absorption near the edge was often only half the measured."}, "notes": ["The onsets share the error of HSE06's gap. In our tests on 150 semiconductors to which it gave 1 to 4 eV, HSE06 missed the measured gap by 0.3 eV on average, and was up to about 1 eV too narrow in ionic ones.", "Coordinates of k are in the reciprocal axes of the conventional cell.", "The remaining notes are on the crystal's structure and ground state.", "The gap in r²SCAN is typically 20 to 30% too narrow, by our tests."], "values": {"refractive_index_at_long_wavelengths": 2.04, "electronic_permittivity": 4.18, "refractive_index_at_589_nm": 2.12, "refractive_index_at_589_nm_by_polarisation": {"at 44° from c": 2.08, "along b": 2.12, "at 22° from a": 2.15}, "birefringence_at_long_wavelengths": 0.061, "birefringence_at_589_nm": 0.075, "abbe_number": 19, "onset_of_direct_absorption_at_1_per_μm_eV": 3.54, "onset_above_band_gap_eV": 0.08, "onset_of_direct_absorption_at_10_per_μm_eV": 4.23, "direct_absorption_at_589_nm_per_μm": 0, "efficiency_of_an_ideal_solar_cell_0.5_μm_thick_by_direct_absorption_percent": 1.1}, "structure": {"cell": {"a": 7.123, "b": 11.925, "c": 6.046, "beta": 112.58}, "sites": [["Sn", "4e", 0.0084, 0.1614, 0.0778], ["As", "4e", 0.2905, 0.0875, 0.7112], ["As", "4e", 0.3767, 0.643, 0.0085], ["O", "4e", 0.1753, 0.1977, 0.5116], ["O", "4e", 0.1785, 0.7276, 0.8163], ["O", "4e", 0.2149, 0.524, 0.9913], ["O", "4e", 0.4504, 0.5988, 0.7655]], "relaxed_in": "r²SCAN", "starting_structure": "a guess, made by putting other elements into another crystal's structure, and relaxing or resizing it with learned potentials"}, "ground_state": {"method": "r²SCAN", "program": "dft", "energy_above_hull_meV_per_atom": 93, "magnetic_order": "none"}, "notes_on_the_results": {"notes": ["Every transition is moved up by 0.57 eV, which makes the least direct gap 3.46 eV, as in HSE06. That is also its band gap.", "The transition across r²SCAN's least direct gap, at the zone-boundary point k = (0.5, 0, 0), is weak: its Kane energy 2|p|²/m is 0.60 eV, as a mean over polarisations. The first transition at that point whose mean Kane energy is 1 eV or more lies 0.66 eV higher.", "Some polarisation reaches 1 per μm at 3.47 eV, and at 3.89 eV all of them do, a spread of 0.42 eV. The first polarisation lies along b and the last at 38° from a, 90° apart.", "Up to 10 eV, the mean ε₂, smoothed by 0.1 eV, has peaks of 5.3 at 5.7 eV and 5.4 at 7.4 eV."]}, "run_times": {"this_property": ["HSE06 single point with band energies (28 atoms, 24 k-points, bands at 6 k-points): 57 s on 16 vCPUs (AMD EPYC).", "r²SCAN single point with independent-particle optics (28 atoms, 40 k-points, 232 bands, k·p interpolation between the k-points): 43 s on 16 vCPUs (AMD EPYC).", "r²SCAN single point with independent-particle optics (28 atoms, 40 k-points, 1 k-point for the optics, 48 empty bands): 18 s on 16 vCPUs (AMD EPYC).", "Together these used 31 vCPU-minutes."]}}